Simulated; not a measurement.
{"formula": "BaZn3Ga2", "space_group": "C2/m", "property": "relaxed structure and formation energy", "method": {"name": "r²SCAN", "program": "dft", "known_error": "On alloys and other crystals with few anions or none in our tests, it missed measured formation enthalpies by 0.05 eV per atom and volumes by 1.5% on average. Its competing phases and elements may have used any of our builds. Put on one zero, their energies agreed within 0.13 meV per atom in nine of ten, but about one magnetic run in fifty ended in another state."}, "notes": ["The hull is built from a list of measured and predicted phases of these elements, in the same method. Most of those were relaxed by a learned potential and then loosely by DFT, which in a few left the potential's cell as it was.", "The states at the Fermi level are averaged over about 0.1 eV.", "A label such as Zn1 counts that element's sites, in the structure's order.", "The formation energy is relative to bcc Ba, hcp Zn and α-Ga.", "Our list of phases has no other structure of this formula, so none was compared."], "values": {"formation_energy_eV_per_atom": -0.26, "energy_above_hull_meV_per_atom": 109, "cohesive_energy_eV_per_atom": 2.28, "band_gap_eV": 0.0, "states_at_fermi_level_per_eV_per_atom": 0.26, "unenhanced_sommerfeld_coefficient_mJ_per_K2_per_mol_of_atoms": 0.62, "density_g_per_cm3": 6.42, "volume_Å3_per_atom": 20.37, "magnetic_order": "none", "dimensions_of_bonding": 3, "is_polar": false, "nearest_neighbours_Å": {"Zn–Zn": 2.45, "Zn–Ga": 2.51, "Ba–Ga": 3.24}, "neighbours": {"Ba": "6 Ga (2 at 3.24, 2 at 3.50 and 2 at 3.61 Å), 8 Zn at 3.29 to 3.76 Å and 1 Ba at 3.47 Å", "Zn1": "5 Zn (1 at 2.45, 2 at 2.94 and 2 at 2.96 Å), 5 Ga (1 at 2.51, 2 at 2.72 and 2 at 2.94 Å) and 2 Ba at 3.57 and 3.76 Å", "Zn2": "5 Zn (1 at 2.59, 2 at 2.94 and 2 at 3.19 Å), 4 Ga (1 at 2.66, 2 at 2.72 and 1 at 2.81 Å) and 3 Ba (2 at 3.37 and 1 at 3.61 Å)", "Zn3": "3 Zn (1 at 2.59 and 2 at 2.96 Å), 4 Ga (2 at 2.65, 1 at 2.71 and 1 at 2.78 Å) and 3 Ba (2 at 3.29 and 1 at 3.63 Å) [2 more Zn at 3.51 Å]", "Ga1": "7 Zn at 2.51 to 2.78 Å and 2 Ba at 3.24 Å", "Ga2": "6 Zn at 2.71 to 2.94 Å, 1 Ga at 2.76 Å and 4 Ba (2 at 3.50 and 2 at 3.61 Å)"}, "lowest_mixture_of_other_formulas": [{"formula": "BaZn13", "space_group": "Fm-3c", "share_of_atoms": 0.538, "formation_energy_eV_per_atom": -0.216, "structure_is_from": "the Materials Project"}, {"formula": "BaGa2", "space_group": "P6/mmm", "share_of_atoms": 0.269, "formation_energy_eV_per_atom": -0.577, "structure_is_from": "the Materials Project"}, {"formula": "BaGa4", "space_group": "I4/mmm", "share_of_atoms": 0.192, "formation_energy_eV_per_atom": -0.509, "structure_is_from": "the Materials Project"}], "energy_above_that_mixture_meV_per_atom": 109}, "structure": {"cell": {"a": 17.291, "b": 4.291, "c": 7.251, "beta": 114.65}, "sites": [["Ba", "4i", 0.1101, 0, 0.1239], ["Zn", "4i", 0.0768, 0, 0.6039], ["Zn", "4i", 0.3196, 0, 0.1298], ["Zn", "4i", 0.3298, 0, 0.4971], ["Ga", "4i", 0.2355, 0, 0.7281], ["Ga", "4i", 0.4982, 0, 0.308]], "relaxed_in": "r²SCAN", "before_relaxation": {"source": "a calculated one from the Alexandria database", "space_group": "C2/m", "cell": {"a": 17.533, "b": 4.383, "c": 7.297, "beta": 114.43}, "sites": [["Ba", "4i", 0.1119, 0, 0.1354], ["Zn", "4i", 0.0764, 0, 0.6178], ["Zn", "4i", 0.3132, 0, 0.1139], ["Zn", "4i", 0.335, 0, 0.4921], ["Ga", "4i", 0.235, 0, 0.7152], ["Ga", "4i", 0.4954, 0, 0.2998]]}}, "notes_on_the_results": {"notes": ["DFT reaches this structure both by itself and after a learned potential has taken the relaxation's first steps. No distortion of lower symmetry was looked for, except any that an order of spins or orbitals brings, so the crystal may be unstable against one.", "No lower state came from starting with parallel spins."]}, "run_times": {"relaxation_and_ground_state": ["The learned potential PET-MAD, first guess at the structure, which DFT may not use (12 atoms): 16 s on 4 vCPUs (AMD EPYC).", "r²SCAN single point, 3 runs (12 atoms): from 20 s (135 k-points, light settings) to 26 s (48 k-points, spin-polarised) on 4 vCPUs (Intel Xeon), summing to 71 s.", "r²SCAN single point, 3 runs (12 atoms): from 6 s (135 k-points, spin-polarised, light settings) to 18 s (384 k-points) on 16 vCPUs, summing to 36 s.", "r²SCAN relaxation, 3 runs (12 atoms): from 14 s (160 k-points, 7 steps) to 35 s (384 k-points, 4 steps) on 16 vCPUs, summing to 63 s.", "r²SCAN single point with band energies (12 atoms, 200 k-points, bands at 282 k-points): 14 s on 16 vCPUs (AMD EPYC).", "Together these used 36 vCPU-minutes."]}}